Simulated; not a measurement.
{"material": "amorphous SiO₂/largely crystalline HfO₂ with an oxide layer of 50% Nb and 50% Zr, at 10.9×10¹⁴ cations/cm²", "family": "thinner and thicker dipole layers between amorphous silica and largely crystalline hafnia", "design": {"dopant": "Zr", "codopant": "Nb", "share": 50, "cations": 12}, "added_cations_1e14_per_cm2": {"Nb": 5.44, "Zr": 5.44}, "method": "Learned potentials made this structure. NEP89 quenched the two films, and PET-MAD relaxed them, and then, with every mass set to 25 u, melted the middle of the stack at 5000 K, held it at 3200 K for 4.5 ps, cooled it to 1400 K in 9 ps and then to 100 K, and relaxed it. r²SCAN at 500 eV (PAW, Γ point, dipole correction) then relaxed it for up to 12 steps, towards 0.12 eV/Å. Atoms tagged 0 stayed where the potentials put them, and those tagged 2 moved as one body. The undoped stacks' and crystalline oxides' values were calculated beforehand in the DFT code, with the same PAW files. A threshold shift is the vacuum step of a blank, which is the same stack with a layer of HfO₂, less this stack's. The blank's layer has as many cations as this one. What HSE06 adds to the blank is taken from a blank with eight. No cell was tested for whether bonds still join the silica to the hafnia.", "check_against_measurements": "At this dose the method failed its check. With La, Al and Y, mean shifts from the blank were 0.37 V off, where predicting no shift gives 0.29, though the three came out in the measured order. From the stack with no layer, which wasn't the check's zero, they were 0.20 V off. The measured values were interpolated or scaled from other doses, and the other elements and quantities are unchecked at this one. No measured shift was compared for Nb. No measured shift was compared for Zr.", "limits": "There is no silicon channel, gate metal or fixed charge, and the layer was put at the interface by hand. The potentials have no explicit long-range electrostatics. PET-MAD's energies favour large dipoles more than r²SCAN's do, so it probably exaggerates differences between layers. The slab's free faces can set its gap. The melt's height is fixed by an assumed volume for each oxide, which the added thickness mostly repeats.", "note": "This is one small glass. Its step scatters from glass to glass by 0.6 to 1.2 V, depending on the layer, so only the mean of many is a prediction. A state's shares are as the DFT code divides it among the atoms, and another division would give other shares.", "zero_of_the_shifts": "The blank only adds HfO₂ to HfO₂, which should shift nothing, yet its vacuum step lies 0.41 ± 0.05 V from that of the stack with no layer, for an unknown cause. So the zero of these shifts is unsure by about that much, and those from the blank were mostly more negative than the measured ones. This layer's mean shift is negative from the blank and positive from the stack with no layer, so the calculation doesn't show which way it moves a threshold.", "threshold_shift_of_all_cells_V": {"mean": -0.252, "standard_error": 0.07, "cells": 127, "mean_from_the_stack_with_no_layer": 0.148}, "r2SCAN": {"vacuum_step_hafnia_less_silica_eV": -0.575, "slab_gap_eV": 3.148, "highest_filled_state_shares": {"Si": 0.0, "O": 0.95, "Hf": 0.05, "Zr": 0.0, "Nb": 0.0}, "lowest_empty_state_shares": {"Si": 0.02, "O": 0.33, "Hf": 0.0, "Zr": 0.07, "Nb": 0.58}, "threshold_shift_V": -1.354, "largest_force_left_eV_per_angstrom": 0.106, "dopants": {"Nb": {"effective_coordination_number": 4.81, "oxygen_bond_angstrom": 1.921, "share_of_its_oxygens_on_Si": 0.34, "share_of_its_oxygens_on_Hf": 0.21}, "Zr": {"effective_coordination_number": 5.37, "oxygen_bond_angstrom": 2.092, "share_of_its_oxygens_on_Si": 0.2, "share_of_its_oxygens_on_Hf": 0.4}}, "Si_O_Si_bridges": 40, "oxygens_on_one_Si": 16, "O_O_bonds": 0}, "structure_from_the_learned_potentials": {"cell_angstrom": [10.5, 10.5, 31.0], "elements": "Si Si O O Si O O Si O Si Si Si O O O O Si Si O O O O Si O O O O O Si O Si O O O O O Si O Si O Si O O O O O O O O O Si O Si Si Si Si O Si O O O O O Si Si O O O O O O Si O Hf O Hf O O O O O O O O O Hf O Hf Hf O O O O O O Hf Hf O Hf Hf O O O O O O Hf Hf O Hf Hf Hf O O Hf O Hf O O Hf O Hf O O Hf Hf O Hf O O O O O O Hf O O O O Hf O Hf O O O Zr Nb O Nb O Nb O O O O O O O O O O O O O Nb O Zr O Nb O Zr Nb Zr O O O Zr O O O Zr O O", "tags": "011000010001101000101101010110100101011010111000000101110001111011010101222121111121211212211212111121122221112122212222222212112221112211221111111111111111111111111111111111111111111", "positions_angstrom": [[4.136, 7.156, 6.337], [7.231, 9.511, 12.21], [7.356, 2.363, 11.091], [8.192, 3.64, 8.655], [0.783, 10.255, 5.989], [3.46, 0.611, 9.021], [5.888, 6.121, 8.556], [5.407, 5.921, 11.499], [10.328, 5.417, 7.934], [1.398, 2.364, 6.483], [1.23, 7.497, 5.908], [8.101, 6.848, 12.769], [4.005, 0.367, 14.223], [1.045, 3.868, 6.059], [2.962, 5.143, 10.511], [9.166, 0.664, 8.854], [3.33, 0.616, 7.414], [4.938, 7.411, 8.952], [6.904, 6.132, 11.992], [4.761, 0.127, 6.874], [1.884, 6.89, 12.353], [5.356, 2.868, 13.266], [5.347, 4.935, 7.534], [3.27, 0.215, 11.663], [4.253, 4.158, 8.443], [9.469, 3.788, 17.995], [7.31, 9.97, 7.09], [0.921, 6.419, 10.078], [9.234, 8.389, 10.655], [4.71, 5.647, 6.218], [8.432, 3.313, 10.28], [0.608, 2.029, 7.864], [0.932, 1.259, 5.354], [1.227, 0.92, 10.172], [3.703, 7.352, 7.896], [5.359, 4.469, 10.775], [5.804, 9.42, 7.158], [3.374, 2.615, 10.555], [9.566, 5.668, 15.385], [8.168, 1.87, 6.708], [0.005, 1.506, 9.277], [9.794, 10.191, 6.585], [5.802, 10.324, 12.295], [7.687, 8.95, 10.75], [4.55, 5.784, 12.896], [0.265, 6.257, 5.465], [1.03, 7.616, 7.538], [5.348, 8.243, 6.09], [2.071, 10.156, 7.007], [5.714, 8.797, 8.662], [7.937, 3.423, 7.082], [9.923, 2.612, 10.275], [8.584, 0.428, 7.332], [2.82, 1.102, 10.39], [3.99, 4.007, 10.034], [1.659, 5.671, 11.267], [6.418, 3.913, 6.905], [10.377, 4.962, 6.372], [2.784, 7.264, 5.48], [4.811, 7.161, 10.572], [8.842, 5.957, 13.913], [8.828, 4.455, 11.363], [4.378, 2.68, 15.835], [0.256, 6.779, 8.703], [4.235, 10.129, 12.82], [9.308, 7.192, 11.757], [2.973, 2.084, 6.784], [9.567, 7.824, 9.182], [0.846, 8.879, 5.138], [10.219, 9.524, 11.301], [8.918, 4.305, 6.127], [8.275, 0.275, 15.708], [3.542, 0.386, 25.798], [10.162, 7.384, 24.335], [6.028, 2.135, 24.034], [8.687, 5.569, 21.816], [6.026, 5.634, 24.042], [4.736, 7.528, 22.142], [10.114, 9.252, 20.031], [9.953, 3.964, 22.33], [4.143, 5.184, 17.111], [7.443, 7.379, 22.066], [0.777, 9.133, 24.042], [4.643, 3.936, 22.187], [0.775, 5.635, 24.048], [0.858, 3.842, 19.614], [2.324, 9.874, 16.502], [2.249, 2.135, 25.426], [3.514, 9.22, 21.532], [8.791, 3.883, 25.803], [8.752, 2.14, 23.839], [6.638, 4.608, 18.162], [1.05, 1.797, 18.46], [3.504, 2.142, 23.842], [2.579, 7.626, 15.271], [10.162, 3.884, 24.331], [0.745, 0.497, 20.041], [4.692, 2.4, 20.098], [8.776, 2.359, 21.731], [3.612, 2.122, 21.676], [6.027, 9.134, 24.039], [4.632, 0.336, 22.212], [10.243, 9.238, 17.38], [3.503, 9.132, 23.846], [3.54, 3.884, 25.801], [8.749, 5.633, 23.846], [2.248, 5.633, 25.431], [8.519, 8.709, 18.339], [7.485, 2.3, 20.247], [6.103, 7.38, 20.558], [2.248, 9.133, 25.43], [8.819, 8.933, 21.718], [8.791, 0.387, 25.793], [8.789, 7.384, 25.805], [7.497, 9.133, 25.427], [7.539, 9.006, 20.116], [10.165, 0.385, 24.326], [6.35, 3.883, 25.852], [3.499, 5.633, 23.844], [7.499, 2.135, 25.423], [3.539, 7.383, 25.799], [4.915, 0.385, 24.328], [6.352, 0.386, 25.852], [1.099, 3.883, 25.858], [3.251, 5.585, 21.466], [7.497, 5.633, 25.429], [1.77, 5.696, 19.925], [0.203, 2.641, 16.758], [1.102, 0.385, 25.853], [1.099, 7.386, 25.862], [6.349, 7.385, 25.855], [8.243, 0.238, 12.541], [4.685, 8.804, 19.875], [9.563, 0.355, 22.092], [4.911, 3.884, 24.327], [8.751, 9.13, 23.844], [7.401, 3.97, 22.086], [9.212, 1.472, 16.272], [0.777, 2.136, 24.039], [4.912, 7.382, 24.329], [2.188, 9.409, 19.544], [1.061, 7.604, 19.71], [2.265, 7.56, 21.421], [2.178, 0.588, 21.402], [2.083, 7.458, 17.898], [9.91, 3.727, 12.936], [8.523, 5.339, 18.525], [8.473, 5.793, 16.544], [5.828, 6.07, 17.1], [7.43, 8.277, 13.267], [3.167, 7.009, 13.661], [4.353, 0.382, 17.414], [0.025, 1.761, 13.01], [9.713, 4.934, 20.106], [1.762, 1.896, 15.705], [7.699, 9.804, 16.859], [9.424, 9.893, 14.781], [10.227, 4.18, 15.084], [2.936, 5.217, 14.704], [1.174, 9.577, 13.794], [7.394, 5.676, 20.213], [1.396, 4.311, 17.561], [10.009, 7.334, 22.049], [2.28, 3.633, 21.106], [6.951, 1.943, 13.03], [9.674, 6.989, 18.737], [2.286, 5.832, 16.687], [4.779, 5.728, 20.213], [10.261, 10.437, 13.01], [10.377, 2.248, 20.516], [3.663, 9.083, 18.024], [3.421, 1.043, 15.92], [6.113, 3.745, 20.429], [7.115, 0.877, 14.715], [4.834, 7.713, 17.126], [7.089, 7.176, 18.253], [0.762, 8.843, 15.799], [6.042, 5.566, 15.299], [4.094, 8.541, 13.051], [0.289, 6.705, 15.69], [4.708, 4.211, 14.674], [1.025, 4.519, 12.146], [8.055, 3.171, 13.679]]}, "structure_after_r2SCAN": {"cell_angstrom": [10.5, 10.5, 31.0], "elements": "Si Si O O Si O O Si O Si Si Si O O O O Si Si O O O O Si O O O O O Si O Si O O O O O Si O Si O Si O O O O O O O O O Si O Si Si Si Si O Si O O O O O Si Si O O O O O O Si O Hf O Hf O O O O O O O O O Hf O Hf Hf O O O O O O Hf Hf O Hf Hf O O O O O O Hf Hf O Hf Hf Hf O O Hf O Hf O O Hf O Hf O O Hf Hf O Hf O O O O O O Hf O O O O Hf O Hf O O O Zr Nb O Nb O Nb O O O O O O O O O O O O O Nb O Zr O Nb O Zr Nb Zr O O O Zr O O O Zr O O", "tags": "011000010001101000101101010110100101011010111000000101110001111011010101222121111121211212211212111121122221112122212222222212112221112211221111111111111111111111111111111111111111111", "positions_angstrom": [[4.136, 7.156, 6.337], [7.236, 9.756, 12.08], [7.301, 2.55, 11.035], [8.192, 3.64, 8.655], [0.783, 10.255, 5.989], [3.46, 0.611, 9.021], [5.888, 6.121, 8.556], [5.349, 6.003, 11.529], [10.328, 5.417, 7.934], [1.398, 2.364, 6.483], [1.23, 7.497, 5.908], [8.036, 7.054, 12.696], [3.989, 0.56, 14.155], [1.045, 3.868, 6.059], [2.93, 5.214, 10.455], [9.166, 0.664, 8.854], [3.33, 0.616, 7.414], [4.938, 7.411, 8.952], [6.838, 6.237, 12.029], [4.761, 0.127, 6.874], [1.918, 7.12, 12.225], [5.324, 3.197, 13.28], [5.347, 4.935, 7.534], [3.256, 0.272, 11.638], [4.253, 4.158, 8.443], [9.469, 4.204, 17.904], [7.31, 9.97, 7.09], [0.85, 6.425, 10.093], [9.196, 8.524, 10.546], [4.71, 5.647, 6.218], [8.454, 3.407, 10.263], [0.608, 2.029, 7.864], [0.932, 1.259, 5.354], [1.226, 0.976, 10.171], [3.703, 7.352, 7.896], [5.314, 4.556, 10.8], [5.804, 9.42, 7.158], [3.363, 2.667, 10.535], [9.577, 5.955, 15.268], [8.168, 1.87, 6.708], [-0.009, 1.526, 9.277], [9.794, 10.191, 6.585], [5.803, 10.561, 12.214], [7.669, 9.158, 10.625], [4.433, 5.93, 12.882], [0.265, 6.257, 5.465], [1.03, 7.616, 7.538], [5.348, 8.243, 6.09], [2.071, 10.156, 7.007], [5.714, 8.797, 8.662], [7.937, 3.423, 7.082], [9.907, 2.633, 10.264], [8.584, 0.428, 7.332], [2.818, 1.153, 10.371], [3.971, 4.069, 10.037], [1.69, 5.799, 11.275], [6.418, 3.913, 6.905], [10.377, 4.962, 6.372], [2.784, 7.264, 5.48], [4.776, 7.214, 10.56], [8.813, 6.232, 13.844], [8.912, 4.576, 11.28], [4.526, 2.821, 15.773], [0.256, 6.779, 8.703], [4.271, 10.282, 12.79], [9.204, 7.323, 11.631], [2.973, 2.084, 6.784], [9.571, 7.878, 9.112], [0.846, 8.879, 5.138], [10.184, 9.639, 11.212], [8.918, 4.305, 6.127], [8.278, 0.656, 15.581], [3.363, 0.941, 25.586], [9.983, 7.939, 24.123], [5.849, 2.69, 23.823], [8.483, 6.11, 21.606], [5.846, 6.189, 23.83], [4.541, 8.012, 21.968], [9.823, 9.788, 19.807], [9.759, 4.521, 22.124], [4.126, 5.187, 16.876], [7.248, 7.903, 21.92], [0.598, 9.687, 23.83], [4.484, 4.467, 21.976], [0.595, 6.19, 23.836], [0.732, 4.359, 19.447], [2.157, 10.263, 16.391], [2.07, 2.69, 25.215], [3.285, 9.752, 21.388], [8.611, 4.438, 25.591], [8.572, 2.695, 23.627], [6.551, 4.958, 18.044], [0.96, 2.201, 18.372], [3.325, 2.696, 23.631], [2.568, 7.976, 15.202], [9.982, 4.439, 24.12], [0.503, 1.008, 19.972], [4.503, 2.936, 19.875], [8.598, 2.917, 21.53], [3.447, 2.654, 21.48], [5.848, 9.688, 23.827], [4.466, 0.86, 21.994], [10.025, 9.654, 17.201], [3.323, 9.687, 23.634], [3.361, 4.439, 25.589], [8.569, 6.188, 23.634], [2.069, 6.188, 25.219], [8.323, 9.182, 18.167], [7.33, 2.817, 20.027], [5.881, 7.887, 20.413], [2.068, 9.688, 25.218], [8.57, 9.467, 21.502], [8.611, 0.942, 25.581], [8.61, 7.939, 25.593], [7.318, 9.688, 25.215], [7.269, 9.462, 19.921], [9.986, 0.94, 24.114], [6.17, 4.438, 25.64], [3.32, 6.188, 23.633], [7.32, 2.69, 25.211], [3.36, 7.938, 25.588], [4.736, 0.94, 24.116], [6.172, 0.941, 25.64], [0.92, 4.438, 25.646], [3.104, 6.105, 21.308], [7.318, 6.188, 25.218], [1.646, 6.221, 19.751], [0.226, 3.026, 16.648], [0.923, 0.94, 25.641], [0.92, 7.941, 25.65], [6.17, 7.94, 25.643], [8.249, 0.468, 12.422], [4.443, 9.27, 19.743], [9.417, 0.884, 21.847], [4.732, 4.439, 24.115], [8.572, 9.685, 23.632], [7.21, 4.523, 21.846], [9.246, 1.849, 16.098], [0.598, 2.691, 23.827], [4.732, 7.937, 24.117], [1.928, 9.845, 19.494], [0.772, 8.069, 19.696], [2.071, 8.042, 21.338], [2.002, 1.109, 21.264], [1.673, 7.972, 17.755], [9.943, 3.867, 12.897], [8.449, 5.765, 18.347], [8.457, 6.081, 16.41], [5.682, 6.355, 17.03], [7.399, 8.512, 13.133], [3.116, 7.261, 13.617], [4.268, 0.577, 17.337], [0.088, 1.931, 12.965], [9.6, 5.49, 19.943], [1.844, 2.342, 15.643], [7.543, 10.302, 16.726], [9.368, 10.2, 14.678], [10.212, 4.46, 14.99], [2.832, 5.56, 14.704], [1.082, 9.687, 13.695], [7.242, 6.268, 19.969], [1.387, 4.757, 17.461], [9.833, 7.896, 21.704], [2.116, 4.156, 20.966], [6.87, 2.243, 12.969], [9.446, 7.466, 18.57], [2.393, 6.305, 16.712], [4.607, 6.235, 19.994], [10.226, 10.619, 12.902], [10.201, 2.801, 20.341], [3.334, 9.413, 17.968], [3.424, 1.325, 15.834], [5.942, 4.243, 20.188], [7.097, 1.199, 14.589], [4.233, 7.662, 17.258], [6.886, 7.65, 17.863], [0.655, 9.112, 15.755], [5.922, 5.975, 15.219], [4.217, 8.691, 13.034], [0.276, 6.993, 15.578], [4.588, 4.504, 14.753], [1.103, 4.693, 12.237], [8.048, 3.442, 13.565]]}, "run_times": ["melt and quench of 2 cells with the learned potential PET-MAD, 64 runs (183 atoms): 2,606 to 5,944 s each on 4 vCPUs (AMD EPYC, Intel Xeon).", "r²SCAN relaxation, 127 runs (183 atoms): 111 to 763 s each on 16 vCPUs (AMD EPYC, Intel Xeon).", "HSE06 single point, 4 runs (183 atoms): 611 to 882 s each on 16 vCPUs (AMD EPYC, Intel Xeon)."]}